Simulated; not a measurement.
{"formula": "RbGe3As3", "space_group": "Pnma", "property": "point defect", "of": {"defect": "interstitial H"}, "method": {"name": "DD-RSH-CAM supercell at one k-point, with the atoms held where r²SCAN+rVV10 left them after a search in PBEsol, and corrected for its size", "program": "VASP 6.6.1, with our DFT code for the band gap and the permittivities, and pydefect 0.10.1 for the correction", "known_error": "Hydrogen's levels were 0.13 eV from measured ones on average in eight semiconductors."}, "notes": ["Charges from +1 to −1 were calculated, in a supercell of 84 atoms whose images lie 10.0 Å apart. There, at one mean-value k-point, away from Γ, VASP relaxed 13 defect structures with PBEsol, and then, with r²SCAN+rVV10, the best at each charge that the defect held. A relaxation stops, often at its first step in the second functional, once it is predicted to gain under 4 meV more in the first or 8 meV in the second, and that gain is counted. One that runs out of steps may have up to 50 meV left. The size correction (after Kumagai and Oba) uses a static permittivity of 9.3 to 14.5 by axis.", "The exact exchange is cut off at 8.1 Å, the radius of a sphere of the supercell's volume, but the nearest images lie only 10.0 Å apart. A bond's or an ion's electrons spread over an Å or two, so they partly exchange with their own copies, which lowers the valence band, and can put a level in DD-RSH-CAM too high in the gap by perhaps 0.2 eV.", "Only its likeliest places were calculated, so a lower one may have been missed."], "caution": "Some of these results are doubtful; see the notes after them.", "structure": {"cell": {"a": 9.999, "b": 3.823, "c": 19.118}, "sites": [["Rb", "4c", 0.2265, 0.25, 0.0424], ["Ge", "4c", 0.0181, 0.25, 0.6336], ["Ge", "4c", 0.311, 0.25, 0.342], ["Ge", "4c", 0.4117, 0.25, 0.7446], ["As", "4c", 0.0409, 0.25, 0.8663], ["As", "4c", 0.1156, 0.25, 0.4164], ["As", "4c", 0.2406, 0.25, 0.2209]], "relaxed_in": "r²SCAN+rVV10", "starting_structure": "a calculated one from the Materials Project"}, "values": {"stable_charges": null, "transition_levels": null}, "ground_state": {"method": "r²SCAN+rVV10", "program": "our DFT code", "energy_above_hull_meV_per_atom": 0, "magnetic_order": "none"}, "notes_on_the_results": {"notes": ["VASP then ran DD-RSH-CAM on three of the defect's structures and on the perfect cell, with the atoms held. Those are the states that were stable in r²SCAN or might become so, and the hybrid hasn't tested any other charge. The valence-band top is the perfect cell's highest level, moved by r²SCAN's step from its k-point to the true top, and the gap of 1.3 eV is DD-RSH-CAM's by our DFT code. DD-RSH-CAM's share of exact exchange falls from 100% at short range to 10% at long range, which is the inverse of the crystal's electronic permittivity, and is half way between at 0.4 Å.", "Its levels in DD-RSH-CAM aren't settled, since the exact exchange reaches too far for a supercell of this shape.", "Counting from the valence-band top, the study from r²SCAN+rVV10's energies, in HSE06's gap of 1.2 eV, has (+1/−1) at 0.89 eV. That puts (+1/−1) 0.33 eV below HSE06's conduction-band bottom.", "These further numbers aren't settled. By DD-RSH-CAM's own states, at +1, 0 and −1, (+1/−1) lies 0.16 eV below the conduction-band bottom.", "The remaining notes are on the crystal's structure and ground state.", "At its size, the gap in r²SCAN+rVV10 is typically 20 to 40% too narrow, by our tests, and can be under half the real one."]}, "run_times": {"this_property": ["Our DFT code, r²SCAN DFPT permittivity and Born charges with their ground state (28 atoms, 32 k-points, 216-point k-mesh for the density and further k-points of its own for the field's response): 14 s on one H100 GPU.", "Our DFT code, RPA@r²SCAN dielectric matrix at one q-point with its ground state (28 atoms, 2 k-points, 3,049 empty bands, 100 eV screening cutoff): 4.8 min on 16 vCPUs (AMD EPYC).", "Our DFT code, DD-RSH-CAM single point (28 atoms, 18 k-points): 4.2 min on 32 vCPUs (AMD EPYC).", "Our DFT code, DD-RSH-CAM's screened stand-in single point with band energies (28 atoms, 18 k-points, bands at 4 k-points): 5.7 min on 32 vCPUs (AMD EPYC).", "Our DFT code, r²SCAN single point (28 atoms, 12 k-points): 31 s on 4 vCPUs (Intel Xeon Platinum 8488C).", "Our DFT code, r²SCAN single point (28 atoms, 72 k-points): 12 s on 16 vCPUs (AMD EPYC).", "Our DFT code, r²SCAN single point with band energies, 2 runs (28 atoms): 16 s (32 k-points, bands at 4 k-points) and 25 s (12 k-points, bands at 46 k-points) on 16 vCPUs (AMD EPYC).", "Our DFT code, r²SCAN single point with band energies, 2 runs (28 atoms, 12 k-points): 27 s (bands at 15 k-points) and 34 s (bands at 7 k-points) on 4 vCPUs (Intel Xeon 6975P-C).", "Our DFT code, HSE06 single point with band energies (28 atoms, 18 k-points, bands at 4 k-points): 6.1 min on 32 vCPUs (AMD EPYC).", "Our DFT code, r²SCAN DFPT Γ-point phonons, permittivity and Born charges with their ground state (28 atoms, 32 k-points, 216-point k-mesh for the density and further k-points of its own for the field's response): 5.0 min on 32 vCPUs (AMD EPYC).", "pydefect, finite-size charge corrections, 15 runs: 2 to 3 s each on 4 vCPUs (AMD EPYC), summing to 40 s.", "Its runs, timed or not, include those on the perfect crystal, and the semilocal search for the defect's structures."]}}